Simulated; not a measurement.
{"formula": "NdMnO3", "space_group": "Pnma", "property": "Bader charges", "method": {"name": "r²SCAN+U (U = 1.7 eV on Mn), with Bader's analysis of the density", "program": "our DFT code", "known_error": "In our tests on ten compounds of lanthanides with 4f in the core, our DFT code's charge on the lanthanide was 0.03 to 0.08 e higher than VASP's, and no other element's differed by more."}, "notes": ["A Bader charge is not an oxidation state: in a salt it's usually smaller, and in an alloy it also counts how the atoms share the space.", "Our own script averages the atoms' charges, and gives any maximum of the density on a bond between two like atoms of a non-metal or metalloid to those atoms.", "The remaining notes are on the crystal's structure and ground state.", "Nd is calculated as trivalent, with its 4f electrons held in the core, so their moment and levels are left out. Its PAW file is pslibrary's, regenerated with an added f projector that was set by agreement with VASP.", "In our tests on oxides, the gap in r²SCAN with a U missed measured ones by 0.5 eV on average, and was about as often too wide as too narrow.", "r²SCAN+U can choose the wrong magnetic order, or give one to a crystal that really has none."], "structure": {"cell": {"a": 5.852, "b": 7.594, "c": 5.436}, "sites": [["Nd", "4c", 0.071, 0.25, 0.4854], ["Mn", "4a", 0, 0, 0], ["O", "4c", 0.4769, 0.25, 0.5907], ["O", "8d", 0.1838, 0.5456, 0.7145]], "relaxed_in": "r²SCAN+U (U = 1.7 eV on Mn)", "starting_structure": "a measured one from the Crystallography Open Database"}, "values": {"mean_charges_e": {"Nd": 2.21, "Mn": 1.79, "O": -1.34}, "mean_basin_volumes_Å3": {"Nd": 15.8, "Mn": 7.7, "O": 12.3}}, "ground_state": {"method": "r²SCAN+U", "program": "our DFT code", "energy_above_hull_meV_per_atom": 0, "magnetic_order_without_4f_moments": "ferromagnetic"}, "notes_on_the_results": {"notes": ["The remaining notes are on the crystal's structure and ground state.", "The gap depends on the magnetic order: on the k-points of the final runs in r²SCAN+U, an order with opposed spins at +5.6 meV per Mn has a gap about 1.1 eV wider than the given order's."]}, "run_times": {"this_property": ["Our DFT code, r²SCAN+U single point with Bader charges (20 atoms, 160 k-points, spin-polarised): 30 s on 16 vCPUs (AMD EPYC)."]}}